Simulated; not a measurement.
{"formula": "Ba3Ag9Au2", "space_group": "Immm", "property": "Bader charges", "method": {"name": "r²SCAN, with Bader's analysis of the density", "program": "our DFT code", "known_error": "In our tests on over 100 crystals, our DFT code's and VASP's mean charges of an element differed by 0.01 e in the median, and by about 0.3 e at most, in perchlorates, where our DFT code's match a calculation with all the electrons."}, "notes": ["Sites are numbered by element in the order of the structure's list, and are given only where an element's atoms differ by 0.05 e or more.", "A Bader charge is not an oxidation state: in a salt it's usually smaller, and in an alloy it also counts how the atoms share the space.", "Our own script averages the atoms' charges, and gives any maximum of the density on a bond between two like atoms of a non-metal or metalloid to those atoms.", "Electrons between the atoms, as in an electride, count as an atom's unless the density has a maximum there.", "The values leave out spin–orbit coupling."], "values": {"mean_charges_e": {"Ba": 1.29, "Ag": -0.28, "Au": -0.66}, "charges_of_unlike_sites_e": {"Ba1": 1.33, "Ba2": 1.27, "Ag1": -0.19, "Ag2": -0.24, "Ag3": -0.35}, "mean_basin_volumes_Å3": {"Ba": 26.2, "Ag": 23.1, "Au": 25.8}}, "structure": {"cell": {"a": 4.767, "b": 10.143, "c": 14}, "sites": [["Ba", "2a", 0, 0, 0], ["Ba", "4i", 0, 0, 0.3178], ["Ag", "2d", 0.5, 0, 0.5], ["Ag", "8l", 0, 0.2763, 0.1197], ["Ag", "8l", 0, 0.3542, 0.319], ["Au", "4h", 0, 0.2282, 0.5]], "relaxed_in": "r²SCAN", "starting_structure": "a calculated one from the Alexandria database"}, "ground_state": {"method": "r²SCAN", "program": "our DFT code", "energy_above_hull_meV_per_atom": 61, "magnetic_order": "none"}, "run_times": {"this_property": ["Our DFT code, r²SCAN single point with Bader charges (14 atoms, 288 k-points): 22 s on 16 vCPUs (Intel Xeon)."]}}